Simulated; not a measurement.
{"formula": "Fr2LiCr3F12", "space_group": "R-3m", "property": "band gap", "method": {"name": "HSE06, without phonons or spin–orbit coupling, but for the values that name the coupling", "program": "dft", "known_error": "In our tests on 44 magnetic insulators of 3d metals, HSE06 missed the measured gap, mostly an edge of absorption, by 0.7 eV on average, and was usually too wide."}, "notes": ["Excitations within a partly filled d shell can absorb light far below this gap.", "That is with the moments along c, and is only an estimate, since a magnet's band edges may be other states in the two methods.", "Coordinates of k are in the reciprocal axes of the conventional cell.", "The remaining notes are on the crystal's structure and ground state.", "Nearly all the compounds of Fr from which the hull is built are copies of like elements' compounds, so a missing competing phase is likelier than usual.", "r²SCAN+U can choose the wrong magnetic order, or give one to a crystal that really has none."], "caution": "The crystal's structure or ground state is in some doubt; see the notes after the results.", "values": {"band_gap_eV": 4.8, "gap_type": "direct", "valence_top_at": "Γ", "conduction_bottom_at": "Γ", "least_direct_gap_eV": 4.8, "band_gap_with_spin_orbit_eV": 4.78, "sizes_of_the_largest_moments_within_atomic_spheres_μB": {"Cr": 2.39}}, "structure": {"cell": {"a": 7.258, "c": 17.973}, "sites": [["Fr", "6c", 0, 0, 0.37], ["Li", "3a", 0, 0, 0], ["Cr", "9d", 0.5, 0, 0.5], ["F", "18h", 0.1282, 0.8718, 0.1866], ["F", "18h", 0.1333, 0.8667, 0.9347]], "relaxed_in": "r²SCAN+U (U = 1 eV on Cr)", "starting_structure": "a guess, made by putting other elements into another crystal's structure, with its cell estimated from like compounds, by learned potentials and a fit to DFT's volumes"}, "ground_state": {"method": "r²SCAN+U", "program": "dft", "energy_above_hull_meV_per_atom": 0, "band_gap_eV": 3.04, "band_gap_with_spin_orbit_eV": 3.03, "magnetic_order": "ferromagnetic", "kind_of_order_is_decided_in_this_method": false}, "notes_on_the_results": {"notes": ["Both edges belong to the majority spin.", "The conduction bands are as low at the zone-boundary point k = (0, 0, 1.5), to within 0.01 eV.", "The gap with spin–orbit coupling is HSE06's, less the 0.02 eV that the coupling takes from the gap in r²SCAN+U on this structure.", "The remaining notes are on the crystal's structure and ground state.", "The magnetic order is undecided, since the lowest states are too close to rank with confidence."]}, "run_times": {"this_property": ["HSE06 single point with band energies (18 atoms, 3×3×3 k-mesh, bands at 4 k-points, spin-polarised): 37 s on 32 vCPUs (Intel Xeon)."]}}